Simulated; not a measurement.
{"formula": "Li3Y2NpTe6", "space_group": "C2/m", "property": "magnetic ground state among collinear orders", "method": {"name": "r²SCAN+rVV10", "program": "dft", "known_error": "On compounds of Ce, Yb and the actinides in our tests, it told rightly whether a magnet has a net moment or is an antiferromagnet in 29 of 41, and gave moments to 30 of 43 that have no magnetic order."}, "notes": ["The moments are spins alone, and a site's is that within a sphere whose radius is about 0.4 of its atom's shortest bond.", "The values with spin–orbit coupling rest on a further run, with no atom moved and the spins started along c. All the others leave it out. A small change in an actinide's spin doesn't show that the coupling matters little.", "A partly filled 5f shell has several states in r²SCAN, and a calculation can end in one that is up to 0.1 eV per atom above the lowest, with another gap and another ranking of the magnetic orders.", "The moments on neptunium are the spins alone, without the orbital moment, which opposes the spin and is usually as large or larger. The real moments on neptunium, and their order, may be quite different, or they may vanish.", "With moments on an open 5f shell, the gap in r²SCAN+rVV10 was typically one to two thirds of HSE06's in our tests, both without spin–orbit coupling, which may narrow them.", "With spin–orbit coupling a gap in r²SCAN+rVV10 is usually too narrow, so it needn't be nearer the real one than the gap without."], "caution": "Some of these results are doubtful; see the notes after them.", "structure": {"cell": {"a": 7.565, "b": 13.072, "c": 7.457, "beta": 109.66}, "sites": [["Li", "2a", 0, 0, 0], ["Li", "4g", 0, 0.3329, 0], ["Y", "4h", 0, 0.1662, 0.5], ["Np", "2d", 0, 0.5, 0.5], ["Te", "4i", 0.2461, 0, 0.7578], ["Te", "8j", 0.2444, 0.1698, 0.2433]], "relaxed_in": "r²SCAN+rVV10", "starting_structure": "a calculated one from the Alexandria database"}, "values": {"magnetic_order": "ferromagnetic", "kind_of_order_is_decided_in_this_method": false, "net_moment_μB_per_formula_unit": 4.0, "magnetisation_T": 0.13, "site_moments_μB": {"Np": 3.83}, "with_spin_orbit": {"sizes_of_spin_moments_μB": {"Np": 3.69}, "net_spin_moment_μB_per_formula_unit": 3.88}, "without_it_on_the_same_k_points": {"sizes_of_spin_moments_μB": {"Np": 3.8}, "net_spin_moment_μB_per_formula_unit": 4.0}}, "ground_state": {"method": "r²SCAN+rVV10", "program": "dft", "energy_above_hull_meV_per_atom": 0}, "notes_on_the_results": {"notes": ["By their coarse meshes of k-points, the list's energies can be several meV off.", "The magnetic order is undecided, since the lowest states are too close to rank with confidence. One of them has opposed spins and no net moment, and the values are for another.", "This is the lowest state found from seven collinear starts. The list's distances and energies, per Np, are from rougher runs with fewer k-points, on the structure relaxed from parallel spins. With the full k-points, and relaxed only where that promised a gain, the best other state of short period (spins opposed in all of the pairs at 7.46 Å and none at 7.55 Å) lies 0.1 meV per Np higher. An order that turns over less often, as with two layers up and two down, or unevenly, as with one spin in four, lies closer to parallel spins, at +0.1 meV per Np with the full k-points, but isn't counted as the best other state. The gap depends on the order: in r²SCAN+rVV10 and on the same k-points, another state, with opposed spins and no net moment, has a gap that is 0.10 eV wider. The list leaves out further states, from +22 up."]}}